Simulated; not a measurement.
{"formula": "Ba2CoMoO6", "space_group": "Fm-3m", "property": "orbital make-up of the electronic states", "method": {"name": "r²SCAN+U (U = 2.3 eV on Co and 2.7 eV on Mo), with Löwdin's projections of the states", "program": "our DFT code", "known_error": "In our tests on eleven compounds of Cr to Ni, VASP's U, which acts on other orbitals than our DFT code's, gave the d states 1 to 9 points more of the valence edge, in one made the lowest empty state another band's, and moved the d states' centre up by up to 0.4 eV and the anion's p down by up to 0.6 in the five where those were compared, while another choice of orbitals often changes a share by 10 to 60% of itself."}, "notes": ["Our DFT code projects the states on free atoms' orbitals, made orthogonal by Löwdin's method, and our own script averages over energy, so counts and shares are approximate.", "A shell's centre is the mean energy of the middle 80% of its filled states, over all its element's atoms, and its marks are the means around their 10% and 90% points. Its count includes its share of the bonds, so a formally empty shell has one too.", "What a shell has below the lowest energy that is counted, as in the 2s bands of N, O and F, is left out, so its count can be short.", "Energies are from the valence-band top, and states are counted down to −12 eV, or −17 for Ba 5p. A shell may have gaps between its marks, so its centre is a mean and needn't be a level. Weight in a distant band can pull a mark far out, and the centre too.", "The U lowers the filled states of the shell that it acts on and raises the empty ones, so these figures depend on its size.", "The shares of the highest filled and the lowest empty state are means over any states that are degenerate with them. Those within 0.3 eV can differ, since a flatter band nearby can outweigh that state.", "The rest of the states lies in shells that aren't named, such as most elements' outer s, or in no orbital, as between the atoms. Most metals' empty p shells aren't projected on, so their neighbours' counts and shares take in part of that weight.", "The empty d shell of Ba is projected on for the shares, and not for the counts.", "The d shell of Ba is wide enough to take in part of the neighbours' states, so its weight in the filled states can be too high.", "These states are calculated without spin–orbit coupling, which would split Ba 5p.", "The remaining notes are on the crystal's structure and ground state.", "In our tests on oxides, the gap in r²SCAN with a U missed measured ones by 0.5 eV on average, and was about as often too wide as too narrow.", "r²SCAN+U can choose the wrong magnetic order, or give one to a crystal that really has none."], "caution": "The crystal's structure or ground state is in some doubt; see the notes after the results.", "values": {"filled_shells": {"Ba 5p": {"electrons_per_atom": 5.9, "centre_eV": -10.74, "lower_mark_eV": -11.1, "upper_mark_eV": -9.2}, "Co 3d": {"electrons_per_atom": 7.2, "centre_eV": -2.64, "lower_mark_eV": -5.2, "upper_mark_eV": -0.2}, "Mo 4d": {"electrons_per_atom": 3.4, "centre_eV": -4.44, "lower_mark_eV": -5.9, "upper_mark_eV": -3.1}, "O 2p": {"electrons_per_atom": 5.1, "centre_eV": -2.49, "lower_mark_eV": -5.1, "upper_mark_eV": -0.8}}, "shares_within_0.3_eV_of_the_valence_band_top_percent": {"Co 3d": 58, "O 2p": 38, "Ba 5d": 1, "Mo 4d": 1, "the rest": 1}, "shares_within_0.3_eV_of_the_conduction_band_bottom_percent": {"Mo 4d": 55, "O 2p": 22, "Co 3d": 12, "Ba 5d": 7, "the rest": 4}, "shares_of_the_highest_filled_state_percent": {"Co 3d": 59, "O 2p": 39, "Ba 5d": 1, "the rest": 1}, "shares_of_the_lowest_empty_state_percent": {"Mo 4d": 43, "Co 3d": 25, "O 2p": 24, "Ba 5d": 3, "the rest": 4}}, "structure": {"cell": {"a": 8.104}, "sites": [["Ba", "8c", 0.25, 0.25, 0.25], ["Co", "4a", 0, 0, 0], ["Mo", "4b", 0.5, 0.5, 0.5], ["O", "24e", 0.2623, 0, 0]], "relaxed_in": "r²SCAN+U (U = 2.3 eV on Co and 2.7 eV on Mo)", "starting_structure": "a measured one from the Crystallography Open Database"}, "ground_state": {"method": "r²SCAN+U", "program": "our DFT code", "energy_above_hull_meV_per_atom": 0, "magnetic_order": "antiferromagnetic"}, "notes_on_the_results": {"notes": ["The highest energy at which Ba 5p holds most of the states is −10.43 eV, and the next band begins 4.25 eV above that.", "The remaining notes are on the crystal's structure and ground state.", "The electrons with a U may settle in several states, and this is the lowest that a search found in this cell."]}, "run_times": {"this_property": ["Our DFT code, r²SCAN+U single point with density of states, 2 runs (20 atoms, 108 k-points, 864-point k-mesh for the density of states, spin-polarised): 71 to 89 s each on 16 vCPUs (AMD EPYC).", "Of these, the runs added for the analysis of the shells (methods run: r²SCAN+U) used 24 vCPU-minutes.", "Of these, the runs added for the analysis of the band edges (methods run: r²SCAN+U) used 19 vCPU-minutes.", "A calculation may also rest on runs that weren't added for it."]}}